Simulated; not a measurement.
{"material": "amorphous SiO₂/largely crystalline HfO₂ with an oxide layer of 50% Ca and 50% Dy", "family": "dipole layers between amorphous silica and largely crystalline hafnia", "design": {"dopant": "Ca", "codopant": "Dy", "share": 50}, "added_cations_1e14_per_cm2": {"Ca": 3.63, "Dy": 3.63}, "method": "Learned potentials made this structure. NEP89 quenched the two films, and PET-MAD relaxed them, and then, with every mass set to 25 u, melted the middle of the stack at 5000 K, held it at 3200 K for 4.5 ps, cooled it to 1400 K in 9 ps and then to 100 K, and relaxed it. r²SCAN in our DFT code at 500 eV (PAW, Γ point, dipole correction) then relaxed it for up to 12 steps, towards 0.12 eV/Å. Atoms tagged 0 stayed where the potentials put them, and those tagged 2 moved as one body. The undoped stacks' and crystalline oxides' values were calculated beforehand in our DFT code, with the same PAW files. A threshold shift is the vacuum step of a blank, which is the same stack with a layer of HfO₂, less this stack's. The learned potential is poor for open 4f shells, so it melted Y in place of Dy, and only the DFT relaxation tells the two apart. There Dy is trivalent, with its 4f electrons held in the core, so their levels are left out of the gap.", "check_against_measurements": "This method missed its check: for six elements, differences between mean shifts were 0.32 V off, where 0.25 was allowed and predicting no change gives 0.44. That supports a large change's direction, and not its size. The other quantities are unchecked. No measured shift was compared for Ca. Measured with Dy alone, in other stacks: about −0.25 V from a 1 nm cap, of which an unknown share reached the interface (Van Elshocht et al., Journal of Vacuum Science and Technology B 27, 209, 2009).", "limits": "There is no silicon channel, gate metal or fixed charge, and the layer was put at the interface by hand. The potentials have no explicit long-range electrostatics. PET-MAD's energies favour large dipoles more than r²SCAN's do, so it probably exaggerates differences between layers. The slab's free faces can set its gap. The melt's height is fixed by an assumed volume for each oxide, which the added thickness mostly repeats.", "note": "This is one small glass. Its step scatters from glass to glass by 0.6 to 1.2 V, depending on the layer, so only the mean of many is a prediction. A state's shares are as our DFT code divides it among the atoms, and another division would give other shares.", "caution": "Some of these results are doubtful; see the notes after them.", "zero_of_the_shifts": "The blank only adds HfO₂ to HfO₂, which should shift nothing, yet its vacuum step lies 0.26 ± 0.05 V from that of the stack with no layer, for an unknown cause. So the zero of these shifts is unsure by about that much, and those from the blank were mostly more negative than the measured ones.", "threshold_shift_of_all_cells_V": {"mean": -0.68, "standard_error": 0.082, "cells": 128, "mean_from_the_stack_with_no_layer": -0.415}, "r2SCAN": {"vacuum_step_hafnia_less_silica_eV": -1.794, "slab_gap_eV": 3.234, "highest_filled_state_shares": {"Si": 0.03, "O": 0.94, "Hf": 0.0, "Ca": 0.01, "Dy": 0.01}, "lowest_empty_state_shares": {"Si": 0.0, "O": 0.44, "Hf": 0.56, "Ca": 0.0, "Dy": 0.0}, "threshold_shift_V": 0.254, "largest_force_left_eV_per_angstrom": 0.282, "dopants": {"Ca": {"effective_coordination_number": 4.42, "oxygen_bond_angstrom": 2.323, "share_of_its_oxygens_on_Si": 0.8, "share_of_its_oxygens_on_Hf": 0.4}, "Dy": {"effective_coordination_number": 5.13, "oxygen_bond_angstrom": 2.235, "share_of_its_oxygens_on_Si": 0.45, "share_of_its_oxygens_on_Hf": 0.6}}, "Si_O_Si_bridges": 41, "oxygens_on_one_Si": 14, "O_O_bonds": 0}, "structure_from_the_learned_potentials": {"cell_angstrom": [10.5, 10.5, 29.0], "elements": "Si O Si O O O O Si Si Si O Si Si O O O O O Si O O O Si Si O O Si O O Si Si O Si O O O O O Si O O Si O O O O O Si Si O O O O Si Si O O O O O O Si Si O O O O Si O Si O O O Hf Hf O Hf Hf O Hf Hf O O O O O O O O O Hf Hf Hf O O O O O O O Hf Hf Hf Hf O O O O Hf O O O Hf O O Hf O O O O O Hf O O O O O Hf O O O O Hf O Hf Hf Hf Hf O O O O O Hf Ca O O O Dy O O O Dy O Ca Ca O Ca Dy O O Dy", "tags": "111110010000110110011101010101100001001110000101001011000001110010111011222111211211211111222111121211121212111112122212112122121112111112111221111111111111111111", "positions_angstrom": [[7.513, 6.926, 9.84], [9.339, 1.579, 12.274], [1.49, 4.246, 10.547], [6.372, 8.02, 13.419], [7.134, 0.51, 9.631], [4.228, 0.771, 5.986], [3.615, 0.023, 8.34], [0.114, 6.934, 10.058], [8.544, 1.323, 6.102], [1.654, 8.799, 6.606], [7.317, 7.693, 6.083], [6.32, 3.353, 6.138], [3.777, 5.262, 15.01], [9.141, 4.098, 11.415], [10.498, 6.438, 8.527], [5.166, 4.62, 9.12], [7.258, 3.342, 9.902], [3.289, 8.769, 6.437], [4.272, 9.977, 6.956], [3.925, 6.857, 15.203], [6.836, 3.841, 12.613], [2.686, 4.798, 13.938], [1.027, 1.058, 5.817], [5.856, 3.18, 9.109], [3.034, 5.487, 8.003], [6.655, 8.185, 10.199], [7.544, 6.204, 6.726], [1.033, 8.182, 10.542], [8.376, 9.32, 7.966], [7.869, 8.624, 13.624], [7.538, 4.222, 11.224], [3.107, 3.1, 7.112], [0.102, 6.146, 6.947], [7.594, 2.522, 5.553], [7.888, 10.376, 5.686], [0.984, 3.186, 11.692], [9.104, 5.886, 6.419], [1.35, 9.315, 8.148], [5.783, 0.755, 10.542], [0.46, 10.054, 12.293], [0.746, 5.66, 10.858], [2.081, 4.222, 7.647], [1.308, 1.248, 7.423], [0.946, 4.78, 6.64], [2.177, 1.953, 5.039], [9.588, 0.016, 10.098], [8.712, 1.345, 7.746], [9.534, 0.054, 11.718], [7.343, 9.203, 6.686], [6.665, 4.953, 6.145], [6.114, 1.226, 12.041], [1.139, 9.95, 5.559], [7.108, 5.757, 10.936], [3.84, 5.47, 9.464], [8.544, 0.18, 8.87], [5.803, 9.532, 7.078], [6.145, 2.661, 7.616], [0.892, 7.412, 6.298], [7.179, 6.339, 8.304], [9.06, 7.247, 10.333], [1.289, 3.719, 9.011], [9.987, 3.107, 12.37], [2.012, 0.276, 8.534], [4.918, 3.121, 5.301], [3.096, 4.491, 10.622], [10.025, 1.533, 5.457], [1.846, 0.235, 10.172], [1.661, 9.499, 11.274], [4.988, 2.082, 9.907], [3.613, 2.255, 5.812], [4.004, 6.891, 10.1], [2.784, 9.161, 12.4], [2.059, 9.759, 22.112], [9.065, 8.088, 23.242], [0.326, 5.651, 21.634], [0.255, 6.412, 19.776], [9.002, 2.74, 20.982], [9.117, 8.407, 16.144], [9.075, 4.662, 22.14], [3.774, 4.845, 18.392], [5.611, 7.98, 19.423], [7.316, 6.843, 23.37], [5.682, 4.315, 18.054], [7.372, 1.194, 20.834], [5.564, 1.696, 22.817], [5.886, 9.556, 17.875], [7.371, 9.052, 19.83], [3.745, 9.697, 16.204], [5.562, 1.921, 14.659], [2.092, 1.407, 14.994], [3.806, 0.36, 22.649], [7.308, 0.36, 22.661], [5.563, 8.096, 23.236], [0.448, 8.793, 15.663], [3.912, 3.867, 20.368], [4.034, 2.013, 17.087], [2.127, 0.727, 18.271], [3.818, 9.282, 23.952], [9.044, 1.706, 19.053], [9.066, 1.692, 22.832], [0.165, 0.418, 18.712], [1.998, 2.369, 16.659], [4.075, 0.181, 17.966], [3.826, 5.655, 21.632], [3.858, 6.395, 19.763], [2.065, 1.696, 22.814], [7.351, 6.449, 19.628], [2.054, 7.189, 21.436], [7.306, 5.653, 17.622], [3.669, 1.428, 20.917], [8.99, 4.464, 18.294], [5.484, 1.305, 19.22], [2.112, 2.756, 21.008], [5.576, 4.668, 22.129], [7.466, 4.223, 16.078], [0.305, 0.358, 22.659], [5.556, 7.188, 21.43], [3.816, 6.841, 23.373], [9.013, 9.709, 17.92], [0.311, 9.278, 23.961], [3.694, 8.951, 19.264], [7.262, 0.465, 18.76], [7.305, 9.281, 23.961], [3.409, 4.396, 16.418], [2.075, 4.666, 22.131], [0.316, 6.837, 23.379], [7.29, 3.699, 20.602], [7.331, 5.652, 21.632], [0.261, 3.829, 20.421], [7.12, 1.667, 17.048], [2.085, 3.57, 18.698], [5.565, 9.761, 22.1], [5.654, 3.001, 16.227], [0.485, 8.97, 19.436], [0.486, 4.856, 18.415], [9.077, 7.969, 19.465], [5.55, 2.588, 20.921], [2.062, 8.091, 23.241], [5.231, 4.583, 14.718], [5.459, 6.886, 17.787], [0.484, 1.243, 20.724], [9.069, 7.185, 21.434], [9.059, 9.755, 22.115], [2.101, 7.685, 19.435], [7.242, 5.548, 14.136], [7.346, 6.988, 16.072], [8.958, 7.495, 14.063], [0.57, 4.054, 16.527], [4.948, 8.223, 11.452], [7.779, 9.582, 15.001], [2.056, 6.232, 18.022], [9.23, 7.038, 17.705], [2.107, 9.81, 14.656], [4.752, 10.068, 10.622], [4.738, 2.958, 12.839], [7.39, 1.265, 13.703], [9.839, 3.561, 13.899], [0.663, 5.212, 14.511], [5.451, 8.225, 15.916], [8.348, 9.704, 12.458], [0.163, 1.427, 16.971], [8.998, 2.83, 16.864]]}, "structure_after_r2SCAN": {"cell_angstrom": [10.5, 10.5, 29.0], "elements": "Si O Si O O O O Si Si Si O Si Si O O O O O Si O O O Si Si O O Si O O Si Si O Si O O O O O Si O O Si O O O O O Si Si O O O O Si Si O O O O O O Si Si O O O O Si O Si O O O Hf Hf O Hf Hf O Hf Hf O O O O O O O O O Hf Hf Hf O O O O O O O Hf Hf Hf Hf O O O O Hf O O O Hf O O Hf O O O O O Hf O O O O O Hf O O O O Hf O Hf Hf Hf Hf O O O O O Hf Ca O O O Dy O O O Dy O Ca Ca O Ca Dy O O Dy", "tags": "111110010000110110011101010101100001001110000101001011000001110010111011222111211211211111222111121211121212111112122212112122121112111112111221111111111111111111", "positions_angstrom": [[7.484, 6.932, 9.836], [9.323, 1.677, 12.188], [1.506, 4.293, 10.552], [6.46, 8.154, 13.137], [7.18, 0.515, 9.666], [4.228, 0.771, 5.986], [3.615, 0.023, 8.34], [0.098, 6.965, 10.042], [8.544, 1.323, 6.102], [1.654, 8.799, 6.606], [7.317, 7.693, 6.083], [6.32, 3.353, 6.138], [3.652, 5.722, 14.4], [9.215, 4.203, 11.359], [10.498, 6.438, 8.527], [5.191, 4.616, 9.141], [7.398, 3.422, 9.745], [3.289, 8.769, 6.437], [4.272, 9.977, 6.956], [4.328, 7.188, 14.528], [6.893, 3.679, 12.439], [2.326, 5.666, 13.548], [1.027, 1.058, 5.817], [5.93, 3.2, 9.101], [3.034, 5.487, 8.003], [6.612, 8.168, 10.194], [7.544, 6.204, 6.726], [0.962, 8.254, 10.541], [8.376, 9.32, 7.966], [7.931, 8.794, 13.298], [7.615, 4.211, 11.123], [3.107, 3.1, 7.112], [0.102, 6.146, 6.947], [7.594, 2.522, 5.553], [7.888, 10.376, 5.686], [1.003, 3.25, 11.715], [9.104, 5.886, 6.419], [1.35, 9.315, 8.148], [5.809, 0.677, 10.531], [0.506, 10.226, 12.228], [0.792, 5.731, 10.866], [2.081, 4.222, 7.647], [1.308, 1.248, 7.423], [0.946, 4.78, 6.64], [2.177, 1.953, 5.039], [9.712, 0.154, 9.976], [8.712, 1.345, 7.746], [9.596, 0.19, 11.583], [7.343, 9.203, 6.686], [6.665, 4.953, 6.145], [6.055, 0.961, 12.078], [1.139, 9.95, 5.559], [7.107, 5.754, 10.977], [3.854, 5.462, 9.45], [8.544, 0.18, 8.87], [5.803, 9.532, 7.078], [6.145, 2.661, 7.616], [0.892, 7.412, 6.298], [7.179, 6.339, 8.304], [9.038, 7.225, 10.332], [1.285, 3.753, 9.026], [9.991, 3.174, 12.344], [2.012, 0.276, 8.534], [4.918, 3.121, 5.301], [3.123, 4.465, 10.613], [10.025, 1.533, 5.457], [1.859, 0.323, 10.149], [1.648, 9.574, 11.204], [5.128, 2.137, 10.019], [3.613, 2.255, 5.812], [3.993, 6.874, 10.1], [2.811, 9.293, 12.279], [2.041, 10.328, 21.568], [9.047, 8.657, 22.698], [0.308, 6.22, 21.09], [0.286, 6.987, 19.28], [8.978, 3.298, 20.429], [9.235, 8.842, 15.766], [9.056, 5.231, 21.596], [3.702, 5.433, 17.852], [5.601, 8.538, 18.88], [7.298, 7.412, 22.826], [5.587, 4.752, 17.593], [7.32, 1.77, 20.298], [5.545, 2.265, 22.273], [5.87, 10.074, 17.366], [7.384, 9.589, 19.291], [3.74, 10.14, 15.78], [5.363, 2.124, 14.37], [2.124, 1.967, 14.497], [3.788, 0.93, 22.105], [7.289, 0.929, 22.117], [5.544, 8.666, 22.692], [0.513, 9.363, 15.263], [3.866, 4.43, 19.836], [3.919, 2.559, 16.651], [2.074, 1.247, 17.761], [3.8, 9.852, 23.408], [9.003, 2.226, 18.546], [9.048, 2.261, 22.288], [0.127, 0.977, 18.196], [1.92, 2.934, 16.153], [4.035, 0.707, 17.479], [3.808, 6.224, 21.088], [3.802, 6.961, 19.245], [2.046, 2.265, 22.27], [7.364, 6.993, 19.061], [2.036, 7.758, 20.892], [7.151, 6.042, 17.168], [3.655, 1.99, 20.363], [8.908, 4.988, 17.634], [5.492, 1.863, 18.641], [2.082, 3.339, 20.45], [5.558, 5.238, 21.585], [7.199, 4.756, 15.487], [0.287, 0.927, 22.116], [5.538, 7.757, 20.886], [3.797, 7.41, 22.829], [9.016, 10.188, 17.397], [0.293, 9.847, 23.417], [3.698, 9.523, 18.802], [7.258, 1.025, 18.188], [7.287, 9.85, 23.417], [3.441, 4.926, 15.868], [2.057, 5.235, 21.587], [0.298, 7.406, 22.835], [7.274, 4.28, 20.045], [7.312, 6.222, 21.088], [0.211, 4.403, 19.866], [7.174, 2.156, 16.421], [2.016, 4.193, 18.135], [5.546, 10.33, 21.556], [5.47, 3.479, 15.677], [0.465, 9.553, 18.971], [0.384, 5.517, 17.795], [9.1, 8.498, 18.935], [5.53, 3.146, 20.356], [2.043, 8.66, 22.697], [4.869, 4.716, 13.906], [5.316, 7.356, 17.294], [0.463, 1.819, 20.19], [9.05, 7.754, 20.89], [9.041, 10.324, 21.571], [2.083, 8.264, 18.896], [6.804, 5.86, 13.545], [7.415, 7.54, 15.878], [9.062, 7.713, 13.783], [0.547, 4.663, 15.968], [4.856, 8.285, 11.422], [7.777, 9.852, 14.584], [2.046, 6.84, 17.458], [9.617, 7.51, 17.221], [2.147, 10.322, 14.281], [4.732, 10.053, 10.427], [4.662, 2.889, 12.404], [7.325, 1.51, 13.658], [9.721, 3.636, 13.852], [0.266, 5.831, 13.888], [5.546, 8.722, 15.451], [8.412, 9.741, 12.08], [0.105, 2.002, 16.453], [8.988, 3.432, 16.078]]}, "notes_on_the_results": {"known_limit": "Where our DFT code holds a lanthanide's 4f shell in the core, it uses pslibrary's PAW files with an added f projector. That projector was set by agreement with VASP, so a repeat in VASP isn't wholly independent. "}, "run_times": ["melt and quench of 2 cells with the learned potential PET-MAD, 64 runs (162 atoms): 2,986 to 5,353 s each on 4 vCPUs (AMD EPYC, Intel Xeon).", "r²SCAN relaxation in our DFT code, 128 runs (162 atoms): 137 to 1,012 s each on 16 vCPUs (AMD EPYC, Intel Xeon).", "HSE06 single point in our DFT code, 4 runs (162 atoms): 480 to 729 s each on 16 vCPUs (AMD EPYC)."]}